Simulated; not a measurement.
{"formula": "Cs2TaCl4F2", "space_group": "C2/m", "property": "orbital make-up of the electronic states", "method": {"name": "r²SCAN+rVV10, with Löwdin's projections of the states", "program": "our DFT code", "known_error": "In our tests on 61 crystals, our DFT code and VASP agreed within 0.05 eV on a centre and 1 point on a share nine times in ten, but another choice of orbitals often changes a share by 10 to 60% of itself, and typically moves a centre by 0.1 eV, or by 0.3 for an early metal's d and 0.7 for a metal's p."}, "notes": ["Our DFT code projects the states on free atoms' orbitals, made orthogonal by Löwdin's method, and our own script averages over energy, so counts and shares are approximate.", "A shell's centre is the mean energy of the middle 80% of its filled states, over all its element's atoms, and its marks are the means around their 10% and 90% points. Its count includes its share of the bonds, so a formally empty shell has one too.", "What a shell has below the lowest energy that is counted, as in the 2s bands of N, O and F, is left out, so its count can be short.", "Energies are from the valence-band top, and states are counted down to −12 eV, or −17 for Cs 5p. A shell may have gaps between its marks, so its centre is a mean and needn't be a level. Weight in a distant band can pull a mark far out, and the centre too.", "The shares of the highest filled and the lowest empty state are means over any states that are degenerate with them. Those within 0.3 eV can differ, since a flatter band nearby can outweigh that state.", "The rest of the states lies in shells that aren't named, such as most elements' outer s, or in no orbital, as between the atoms. Most metals' empty p shells aren't projected on, so their neighbours' counts and shares take in part of that weight.", "The empty d shell of Cs isn't projected on, so the other atoms' shares take in part of that weight.", "These states are calculated without spin–orbit coupling, which would split Cs 5p and Ta 5d.", "The remaining notes are on the crystal's structure and ground state.", "Without a U, the gap in r²SCAN+rVV10 of a compound with moments on an open d shell can be several times too narrow.", "The magnetic orders were compared without spin–orbit coupling, which is strong on Ta, and can change which is lowest.", "r²SCAN+rVV10 can choose the wrong magnetic order, or give one to a crystal that really has none."], "structure": {"cell": {"a": 9.613, "b": 10.295, "c": 7.079, "beta": 133.27}, "sites": [["Cs", "4g", 0, 0.221, 0], ["Ta", "2c", 0, 0, 0.5], ["Cl", "4h", 0, 0.2379, 0.5], ["Cl", "4i", 0.2752, 0, 0.9692], ["F", "4i", 0.1624, 0, 0.4338]], "relaxed_in": "r²SCAN+rVV10", "starting_structure": "a calculated one, made by putting other elements into a structure from the Materials Project or the Crystallography Open Database and relaxing it with the learned potential PET-OMat"}, "values": {"filled_shells": {"Cs 5p": {"electrons_per_atom": 6.0, "centre_eV": -8.81, "lower_mark_eV": -9.0, "upper_mark_eV": -8.1}, "Ta 5d": {"electrons_per_atom": 2.8, "centre_eV": -4.71, "lower_mark_eV": -7.7, "upper_mark_eV": 0.0}, "Cl 3p": {"electrons_per_atom": 5.5, "centre_eV": -4.24, "lower_mark_eV": -5.8, "upper_mark_eV": -3.4}, "F 2p": {"electrons_per_atom": 5.5, "centre_eV": -6.73, "lower_mark_eV": -8.2, "upper_mark_eV": -5.8}}, "shares_within_0.3_eV_of_the_valence_band_top_percent": {"Ta 5d": 72, "Cl 3p": 24, "the rest": 4}, "shares_within_0.3_eV_of_the_conduction_band_bottom_percent": {"Ta 5d": 76, "F 2p": 12, "Cl 3p": 7, "the rest": 5}, "shares_of_the_highest_filled_state_percent": {"Ta 5d": 71, "Cl 3p": 26, "the rest": 3}, "shares_of_the_lowest_empty_state_percent": {"Ta 5d": 75, "F 2p": 12, "Cl 3p": 6, "the rest": 7}}, "ground_state": {"method": "r²SCAN+rVV10", "program": "our DFT code", "energy_above_hull_meV_per_atom": 18, "magnetic_order": "antiferromagnetic"}, "notes_on_the_results": {"notes": ["The highest energy at which Cs 5p holds most of the states is −8.58 eV, and the next band begins 0.35 eV above that."]}, "run_times": {"this_property": ["Our DFT code, r²SCAN+rVV10 single point with density of states (18 atoms, 48 k-points, 384-point k-mesh for the density of states, spin-polarised): 38 s on 16 vCPUs (AMD EPYC)."]}}